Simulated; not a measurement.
{"formula": "La3BeAlS7", "space_group": "P6_3", "property": "point defect", "of": {"defect": "Ni on Al's site"}, "method": {"name": "HSE06 supercell at one k-point, with the atoms held where r²SCAN left them after a search in PBEsol, and corrected for its size", "program": "VASP 6.6.1, with our DFT code for the band gap and the permittivities, and pydefect 0.10.1 for the correction", "known_error": "Twelve levels of V to Ni in five semiconductors, none an oxide or halide, lay 0.2 eV too near the valence band on average and up to 0.75."}, "notes": ["Charges from +1 to −3 were calculated, in a supercell of 48 atoms whose images lie 10.2 Å apart. There, at one mean-value k-point, away from Γ, VASP relaxed 25 defect structures with PBEsol, and then, with r²SCAN, the best at each charge that the defect held. A relaxation stops, often at its first step in the second functional, once it is predicted to gain under 4 meV more in the first or 8 meV in the second, and that gain is counted. One that runs out of steps may have up to 50 meV left. The size correction (after Kumagai and Oba) uses a static permittivity of 16.6 to 19.7 by axis.", "VASP then ran HSE06 on five of the defect's structures and on the perfect cell, with the atoms held. Those are the states that were stable in r²SCAN or might become so, with any other spin that lay lowest in PBEsol but that neither of the two could hold, and the hybrid hasn't tested any other charge. The valence-band top is the perfect cell's highest level, moved by r²SCAN's step from its k-point to the true top, and the gap of 3.0 eV is HSE06's by our DFT code.", "Where Ni has a partly filled d or f shell, its levels are less sure, since its structures and spins come from semilocal functionals, and a hybrid too can misplace such a shell. Much of the conduction-band bottom lies on La, whose 4f levels r²SCAN misplaces, so the defect's levels are less sure than usual.", "Only the nearest neighbours are listed, so longer bonds may be left out.", "The remaining notes are on the crystal's structure and ground state.", "The gap in r²SCAN is typically 20 to 30% too narrow, by our tests."], "values": {"host_band_gap_eV": 3.01, "stable_charges": [1, 0, -1, -2, -3], "transition_levels": [{"charges": "+1/0", "above_valence_band_eV": 0.01, "below_conduction_band_eV": 3.0}, {"charges": "0/-1", "above_valence_band_eV": 0.12, "below_conduction_band_eV": 2.89}, {"charges": "-1/-2", "above_valence_band_eV": 2.26, "below_conduction_band_eV": 0.74}, {"charges": "-2/-3", "above_valence_band_eV": 2.64, "below_conduction_band_eV": 0.37}]}, "structure": {"cell": {"a": 10.198, "c": 5.989}, "sites": [["La", "6c", 0.1411, 0.3916, 0], ["Be", "2b", "1/3", "2/3", 0.4126], ["Al", "2a", 0, 0, 0.2956], ["S", "2b", "1/3", "2/3", 0.7633], ["S", "6c", 0.0785, 0.2153, 0.5527], ["S", "6c", 0.1125, 0.5925, 0.2845]], "relaxed_in": "r²SCAN", "starting_structure": "a calculated one from the Materials Project"}, "ground_state": {"method": "r²SCAN", "program": "our DFT code", "energy_above_hull_meV_per_atom": 66, "magnetic_order": "none"}, "notes_on_the_results": {"notes": ["As the Fermi level rises through the gap, the defect's charge goes from +1 to 0, then −1, then −2, then −3. (+1/0) lies 0.01 eV above the valence-band top and 3.00 eV below the conduction-band bottom. (0/−1) lies 0.12 eV above the valence-band top and 2.89 eV below the conduction-band bottom. (−1/−2) lies 2.26 eV above the valence-band top and 0.74 eV below the conduction-band bottom. (−2/−3) lies 2.64 eV above the valence-band top and 0.37 eV below the conduction-band bottom.", "Counting from the valence-band top, the study from r²SCAN's energies, in the same gap, has (+1/0) at 0.37 eV; (0/−1) at 0.48 eV; (−1/−3) at 2.14 eV.", "At a charge of −1, with two unpaired electrons and 83% of the atoms' spin on one Ni, it has 6 S at 2.47 to 2.53 Å and 2 Al at 2.94 Å, where Al had 6 S at 2.41 to 2.46 Å and 2 Al at 2.99 Å. At a charge of −2, with one unpaired electron and 92% of the atoms' spin on one Ni, it has 5 S at 2.34 to 2.66 Å and 1 Al at 2.81 Å, where Al had 6 S at 2.41 to 2.46 Å and 1 Al at 2.99 Å (of which 1 S is now 3.07 Å away), and lies 0.3 Å off the site. At a charge of 0, with one unpaired electron and 75% of the atoms' spin on one Ni, it has 6 S at 2.32 to 2.57 Å, where Al had 6 S at 2.41 to 2.46 Å. At a charge of −3, it has 3 S at 2.21 Å, 1 La at 2.61 Å and 1 Al at 2.64 Å, where Al had 6 S at 2.41 to 2.46 Å (of which 3 S are now 3.56 to 3.69 Å away), and lies 1.4 Å off the site. At a charge of +1, it has 6 S at 2.31 to 2.36 Å, where Al had 6 S at 2.41 to 2.46 Å.", "The charge 0 is stable by only 0.06 eV, which is within this method's error, so it may not be stable at all. The level (+1/0) lies so near the valence-band top that the charge +1 may not be stable. HSE06 often makes so wide a gap too narrow, by a few tenths of an eV or, in the widest, by over 2 eV, so levels may lie further from one edge or both than is given, and one just inside the true gap may be missed.", "The remaining notes are on the crystal's structure and ground state.", "The crystal lies 66 meV per atom above another structure of this formula, one from the Materials Project in space group P6_3 too but with its atoms arranged differently."]}, "run_times": {"this_property": ["Our DFT code, r²SCAN single point (24 atoms, 36 k-points): 31 s on 4 vCPUs (Intel Xeon).", "Our DFT code, HSE06 single point with band energies (24 atoms, 36 k-points, bands at 2 k-points): 1.7 min on 32 vCPUs (AMD EPYC).", "Our DFT code, r²SCAN single point with band energies (24 atoms, 45 k-points, bands at 4 k-points): 39 s on 4 vCPUs (Intel Xeon).", "Our DFT code, r²SCAN DFPT Γ-point phonons, permittivity and Born charges with their ground state (24 atoms, 45 k-points, further k-points of its own for the field's response): 2.8 min on 16 vCPUs (Intel Xeon).", "pydefect, finite-size charge corrections, 29 runs: 1 to 3 s each on 4 vCPUs, summing to 57 s.", "Its runs, timed or not, include those on the perfect crystal, and the semilocal search for the defect's structures."]}}